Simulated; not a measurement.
{"material": "amorphous Al₀.₅Sn₀.₅O₁.₀₇N₀.₄₆ on GaN", "family": "amorphous insulators on GaN and silicon carbide", "design": {"channel": "GaN", "host": "Al", "guest": "Sn", "share": 0.5, "nitrogen": 0.3}, "what": "one cell of amorphous Al₀.₅Sn₀.₅O₁.₀₇N₀.₄₆", "formula": "Al24Sn24N22O51", "method": "Quenched from the melt with the learned potential PET-MAD, which also gave the vibrations, and relaxed with its cell in r²SCAN (our DFT code). The gap with vibrations is from one snapshot, so its difference from the gap at rest is noisy. A gap is at Γ. It passes over one filled level for every 20 anions, and up to as many empty ones that are spread over fewer than ten atoms. The optical permittivity is from r²SCAN in VASP.", "check_against_measurements": {"summary": "Barriers for holes were compared with 18 photoemission values from three groups, mostly of simple oxides on GaN. A change of insulator within one group's values was 0.63 eV off, against 1.03 eV for predicting no change, but among the metal oxides alone it was hardly better than predicting no change. Barriers for electrons failed the same check (1.6 eV off, no better than no change), and oxynitrides, the interface's own dipole and the other properties are unchecked.", "properties": {"barrier for holes": {"bar": "missed, with an error in a change of 0.63 eV, where 0.5 was allowed and predicting no change gives 1.03", "least_change_taken_as_resolved": "0.65 eV"}}, "failed": {"barrier for electrons": "an error in a change of 1.63 eV, against a bar of 0.50 and 1.60 for predicting no change"}}, "caveats": ["By our own rule, a cell is partly crystallised if its cations' strongest Bragg peak is over half a perfect crystal's. Glassy ones have 0.15 to 0.4 of it, and some lie between.", "The hybrid's gaps of these glasses can miss those of real films by about 2 eV either way. Silica's is 9.9 eV against a measured 8.9 (Afanas'ev and Stesmans, 2000), and MgO's barriers on GaN are 2.3 eV for holes and 0.1 for electrons, against a measured 1.2 and 2.8 (Supardan and colleagues, 2019)."], "caution": "Some of these results are doubtful; see the notes after them.", "quench_ps": 14.4, "partly_crystallised": false, "density_g_cm3": 4.663, "optical_permittivity_zz": 4.762, "gap_ev": {"r2scan": 2.287, "hse06": 2.841, "dielectric_dependent_pbe0": 3.264, "dielectric_dependent_pbe0_with_vibrations": 3.096}, "cations": {"Al": {"anions_around": 4.167, "median_bond_angstrom": 1.81}, "Sn": {"anions_around": 4.667, "median_bond_angstrom": 2.068}}, "largest_force_left_ev_angstrom": 0.041, "structure_from_learned_potential": {"lattice_angstrom": [[11.727, 0.0, 0.0], [0.0, 11.727, 0.0], [0.0, 0.0, 11.727]], "sites_fractional": [["O", 0.6751, 0.2103, 0.249], ["O", 0.7515, 0.3122, 0.8653], ["O", 0.1808, 0.3455, 0.3335], ["O", 0.5453, 0.8559, 0.0351], ["Al", 0.5075, 0.4619, 0.3865], ["O", 0.0731, 0.2447, 0.7983], ["Al", 0.3128, 0.5651, 0.5271], ["O", 0.61, 0.3502, 0.4412], ["Al", 0.0006, 0.0273, 0.9725], ["N", 0.2022, 0.8003, 0.7851], ["O", 0.3252, 0.6668, 0.4187], ["O", 0.9174, 0.1487, 0.9521], ["Sn", 0.4474, 0.3559, 0.6515], ["N", 0.0722, 0.9976, 0.668], ["Al", 0.687, 0.3451, 0.3055], ["O", 0.4215, 0.0189, 0.353], ["Al", 0.9427, 0.3642, 0.269], ["Al", 0.2669, 0.1417, 0.6008], ["Al", 0.1135, 0.2288, 0.4259], ["Al", 0.0092, 0.6934, 0.48], ["Sn", 0.2091, 0.7598, 0.3316], ["O", 0.2883, 0.285, 0.67], ["Sn", 0.1269, 0.3756, 0.686], ["Sn", 0.4753, 0.7159, 0.9763], ["O", 0.1974, 0.8864, 0.453], ["Al", 0.5569, 0.0004, 0.962], ["Sn", 0.0524, 0.2832, 0.9833], ["O", 0.9624, 0.8989, 0.912], ["Al", 0.1202, 0.4709, 0.4036], ["O", 0.598, 0.5958, 0.9473], ["O", 0.2559, 0.1659, 0.4503], ["Sn", 0.5735, 0.3108, 0.8751], ["O", 0.948, 0.2386, 0.1974], ["N", 0.8441, 0.829, 0.7273], ["O", 0.2429, 0.0816, 0.2103], ["O", 0.9984, 0.3749, 0.4168], ["Sn", 0.4925, 0.9219, 0.2137], ["Al", 0.5467, 0.8029, 0.6583], ["N", 0.8042, 0.2293, 0.4923], ["N", 0.4977, 0.4416, 0.7887], ["O", 0.5381, 0.7178, 0.7795], ["O", 0.3967, 0.2474, 0.2656], ["Sn", 0.5338, 0.2167, 0.1553], ["Sn", 0.5054, 0.9801, 0.4966], ["N", 0.61, 0.8922, 0.3538], ["O", 0.2704, 0.3982, 0.1066], ["O", 0.4056, 0.0767, 0.6116], ["N", 0.5994, 0.9591, 0.658], ["O", 0.1102, 0.8426, 0.2178], ["N", 0.5908, 0.1368, 0.8693], ["N", 0.5083, 0.0556, 0.1044], ["Al", 0.3235, 0.1251, 0.3224], ["Sn", 0.5883, 0.5031, 0.0969], ["N", 0.9575, 0.4131, 0.6687], ["O", 0.305, 0.6539, 0.646], ["O", 0.5742, 0.4225, 0.2515], ["N", 0.2001, 0.0075, 0.6712], ["O", 0.3775, 0.7995, 0.2566], ["N", 0.4525, 0.6127, 0.126], ["Sn", 0.8492, 0.4361, 0.8007], ["Sn", 0.789, 0.6796, 0.6567], ["Al", 0.0525, 0.5607, 0.8992], ["Sn", 0.6546, 0.7286, 0.3979], ["N", 0.8356, 0.9841, 0.2507], ["Sn", 0.2926, 0.554, 0.0538], ["O", 0.831, 0.9696, 0.4902], ["Al", 0.2555, 0.6439, 0.787], ["O", 0.3717, 0.481, 0.3159], ["O", 0.0788, 0.754, 0.5994], ["N", 0.5618, 0.2284, 0.6564], ["O", 0.0937, 0.2194, 0.5825], ["N", 0.0881, 0.6219, 0.3664], ["N", 0.7316, 0.5461, 0.7447], ["O", 0.9459, 0.6913, 0.1585], ["Sn", 0.0278, 0.9706, 0.4818], ["O", 0.0207, 0.02, 0.1205], ["Al", 0.9522, 0.0949, 0.2375], ["Al", 0.7347, 0.0016, 0.3709], ["Al", 0.6344, 0.2269, 0.5236], ["Sn", 0.912, 0.8307, 0.2473], ["O", 0.1181, 0.586, 0.0297], ["N", 0.8406, 0.1894, 0.4119], ["O", 0.2322, 0.6333, 0.202], ["Al", 0.8448, 0.5721, 0.2119], ["Sn", 0.7706, 0.133, 0.8634], ["N", 0.8528, 0.1117, 0.7109], ["Al", 0.3041, 0.3673, 0.2461], ["O", 0.9652, 0.4391, 0.9245], ["O", 0.7154, 0.972, 0.9227], ["Al", 0.515, 0.0824, 0.729], ["O", 0.4362, 0.9904, 0.8414], ["O", 0.4221, 0.842, 0.5759], ["O", 0.8089, 0.4292, 0.3008], ["Al", 0.0083, 0.1482, 0.6974], ["Sn", 0.1859, 0.9622, 0.1166], ["O", 0.1901, 0.4721, 0.5396], ["Al", 0.4021, 0.637, 0.2768], ["O", 0.1639, 0.5173, 0.7975], ["N", 0.0345, 0.1032, 0.3739], ["Sn", 0.2681, 0.9485, 0.8575], ["O", 0.5386, 0.6135, 0.3577], ["O", 0.2965, 0.8827, 0.0177], ["Sn", 0.7737, 0.9703, 0.649], ["O", 0.9849, 0.4894, 0.2011], ["Sn", 0.0226, 0.8196, 0.7603], ["O", 0.9777, 0.6667, 0.8288], ["O", 0.7479, 0.5442, 0.1086], ["O", 0.1501, 0.0404, 0.9474], ["Al", 0.5856, 0.5723, 0.8007], ["N", 0.5433, 0.344, 0.0393], ["Sn", 0.8572, 0.4367, 0.5264], ["Al", 0.077, 0.6089, 0.179], ["O", 0.9751, 0.8227, 0.4085], ["O", 0.6347, 0.0949, 0.452], ["O", 0.4346, 0.4731, 0.5275], ["Sn", 0.2499, 0.8294, 0.6102], ["O", 0.8913, 0.6194, 0.5324], ["N", 0.342, 0.6328, 0.9105], ["N", 0.6521, 0.7301, 0.5666], ["O", 0.794, 0.693, 0.3055], ["Sn", 0.7999, 0.8122, 0.9269]]}, "structure_after_r2scan": {"lattice_angstrom": [[11.865, -0.064, 0.327], [-0.064, 11.497, 0.103], [0.327, 0.103, 12.074]], "sites_fractional": [["O", 0.6753, 0.2128, 0.2435], ["O", 0.7497, 0.3144, 0.8671], ["O", 0.1833, 0.345, 0.3417], ["O", 0.5576, 0.8623, 0.9438], ["Al", 0.5038, 0.4618, 0.3845], ["O", 0.0757, 0.2413, 0.787], ["Al", 0.3122, 0.5631, 0.5304], ["O", 0.605, 0.3511, 0.4347], ["Al", 0.0013, 0.0238, 0.9776], ["N", 0.1986, 0.7983, 0.7842], ["O", 0.3228, 0.6615, 0.4202], ["O", 0.9265, 0.1519, 0.9509], ["Sn", 0.446, 0.3563, 0.6576], ["N", 0.0721, 0.996, 0.6613], ["Al", 0.6825, 0.3478, 0.2994], ["O", 0.4333, 0.0091, 0.3495], ["Al", 0.9407, 0.3713, 0.2739], ["Al", 0.2771, 0.137, 0.5927], ["Al", 0.1253, 0.2198, 0.425], ["Al", 0.0087, 0.6947, 0.4945], ["Sn", 0.2029, 0.7495, 0.3313], ["O", 0.2885, 0.2822, 0.6593], ["Sn", 0.1263, 0.3757, 0.6781], ["Sn", 0.4696, 0.7227, 0.9711], ["O", 0.1941, 0.8784, 0.4547], ["Al", 0.5857, 0.007, 0.9724], ["Sn", 0.0592, 0.2797, 0.965], ["O", 0.964, 0.8969, 0.9114], ["Al", 0.1208, 0.4719, 0.4092], ["O", 0.5912, 0.5969, 0.9453], ["O", 0.2608, 0.1542, 0.4462], ["Sn", 0.5716, 0.3016, 0.8789], ["O", 0.9554, 0.2435, 0.2066], ["N", 0.8387, 0.8311, 0.735], ["O", 0.2517, 0.0738, 0.2113], ["O", 0.9905, 0.3905, 0.4141], ["Sn", 0.5136, 0.9027, 0.2196], ["Al", 0.5399, 0.7973, 0.6575], ["N", 0.7986, 0.2331, 0.4942], ["N", 0.4905, 0.4316, 0.7973], ["O", 0.5228, 0.7042, 0.771], ["O", 0.3992, 0.2425, 0.2652], ["Sn", 0.5393, 0.2113, 0.1551], ["Sn", 0.5102, 0.9761, 0.493], ["N", 0.6224, 0.8907, 0.3779], ["O", 0.2764, 0.396, 0.1155], ["O", 0.4156, 0.0819, 0.593], ["N", 0.5961, 0.9555, 0.6591], ["O", 0.1062, 0.8479, 0.2284], ["N", 0.5999, 0.1265, 0.8607], ["N", 0.5231, 0.0473, 0.1079], ["Al", 0.3314, 0.1103, 0.3197], ["Sn", 0.5845, 0.5082, 0.0951], ["N", 0.9577, 0.4155, 0.6688], ["O", 0.3021, 0.6494, 0.6478], ["O", 0.573, 0.4269, 0.2491], ["N", 0.1978, 0.0059, 0.6623], ["O", 0.3563, 0.7927, 0.2562], ["N", 0.4474, 0.6196, 0.126], ["Sn", 0.8497, 0.4424, 0.8008], ["Sn", 0.779, 0.6838, 0.6636], ["Al", 0.0516, 0.5547, 0.8897], ["Sn", 0.6601, 0.7235, 0.408], ["N", 0.846, 0.9857, 0.2674], ["Sn", 0.2894, 0.556, 0.0608], ["O", 0.8333, 0.9764, 0.5028], ["Al", 0.2601, 0.6424, 0.7911], ["O", 0.3742, 0.4825, 0.3145], ["O", 0.075, 0.7528, 0.6088], ["N", 0.5641, 0.2323, 0.6582], ["O", 0.0903, 0.2257, 0.5741], ["N", 0.088, 0.6228, 0.387], ["N", 0.726, 0.543, 0.7506], ["O", 0.9413, 0.7031, 0.1531], ["Sn", 0.0317, 0.9695, 0.4829], ["O", 0.0259, 0.0231, 0.1208], ["Al", 0.9621, 0.0971, 0.243], ["Al", 0.7434, 0.9983, 0.3863], ["Al", 0.6263, 0.2303, 0.521], ["Sn", 0.9224, 0.8312, 0.2606], ["O", 0.1148, 0.5808, 0.0122], ["N", 0.8455, 0.2035, 0.4164], ["O", 0.2016, 0.6289, 0.1921], ["Al", 0.8369, 0.5751, 0.2128], ["Sn", 0.7822, 0.1389, 0.8655], ["N", 0.8569, 0.1136, 0.7132], ["Al", 0.3081, 0.3653, 0.2504], ["O", 0.9619, 0.4321, 0.9174], ["O", 0.7424, 0.9896, 0.9541], ["Al", 0.5118, 0.0825, 0.7238], ["O", 0.398, 0.0382, 0.8172], ["O", 0.4206, 0.8398, 0.5786], ["O", 0.8037, 0.4323, 0.3001], ["Al", 0.0106, 0.1474, 0.6896], ["Sn", 0.1896, 0.9614, 0.1172], ["O", 0.1898, 0.4683, 0.5391], ["Al", 0.4102, 0.6444, 0.2826], ["O", 0.1653, 0.5125, 0.7926], ["N", 0.0415, 0.1017, 0.3729], ["Sn", 0.2592, 0.9521, 0.8512], ["O", 0.5401, 0.617, 0.3588], ["O", 0.2901, 0.8824, 0.0073], ["Sn", 0.7688, 0.9747, 0.6569], ["O", 0.9755, 0.4974, 0.1967], ["Sn", 0.0191, 0.8187, 0.7619], ["O", 0.9713, 0.6607, 0.8289], ["O", 0.7391, 0.5607, 0.1147], ["O", 0.1476, 0.0443, 0.9434], ["Al", 0.5774, 0.5662, 0.8047], ["N", 0.5521, 0.3426, 0.0399], ["Sn", 0.8597, 0.4398, 0.5341], ["Al", 0.0629, 0.612, 0.1473], ["O", 0.9694, 0.8215, 0.4211], ["O", 0.6393, 0.0985, 0.4539], ["O", 0.4315, 0.4683, 0.5274], ["Sn", 0.2468, 0.8274, 0.608], ["O", 0.8857, 0.6227, 0.5444], ["N", 0.3391, 0.6316, 0.9148], ["N", 0.6472, 0.7172, 0.5723], ["O", 0.7996, 0.6901, 0.3139], ["Sn", 0.796, 0.8136, 0.9337]]}, "notes_on_the_results": {"known_limit": "Against 12 measured cases on GaN and SiC, ten of this method's conduction edges were within about 0.8 eV, as often high as low. MgO's was about 3 eV too low, and that of an oxide of Al and Ti 1.5 eV too high. So a change in the barrier for electrons between insulators was no better than predicting none. "}, "run_times": ["r²SCAN and HSE06 on the channel's crystal in our DFT code (4 atoms): 11 s on 16 vCPUs (Intel Xeon).", "melt, quench and vibrations of the glass with PET-MAD, 6 runs (121 atoms): 2,800 to 3,407 s each on 4 vCPUs (AMD EPYC).", "r²SCAN relaxation of the glass in our DFT code, 6 runs (121 atoms): 227 to 427 s each on 16 vCPUs (AMD EPYC).", "levels of the glass in our DFT code, once with HSE06 and twice with dielectric-dependent PBE0, 6 runs (121 atoms): 263 to 874 s each on 16 vCPUs (AMD EPYC, Intel Xeon).", "melt and quench of the insulator on the channel with PET-MAD, 10 runs (302 atoms): 871 to 1,861 s each on 16 vCPUs (AMD EPYC, Intel Xeon).", "r²SCAN relaxation of the stack in our DFT code, 10 runs (392 atoms): 388 to 1,066 s each on 16 vCPUs (AMD EPYC, Intel Xeon)."]}